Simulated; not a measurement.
{"formula": "Na2CeUS4", "space_group": "P2/m", "property": "magnetic ground state among collinear orders", "method": {"name": "r²SCAN", "program": "dft", "known_error": "On compounds of Ce, Yb and the actinides in our tests, it told rightly whether a magnet has a net moment or is an antiferromagnet in 29 of 41, and gave moments to 30 of 43 that have no magnetic order. Its competing phases and elements may have used any of our builds. Put on one zero, their energies agreed within 0.13 meV per atom in nine of ten, but about one magnetic run in fifty ended in another state."}, "notes": ["The moments are spins alone, and a site's is that within a sphere whose radius is about 0.4 of its atom's shortest bond.", "The values with spin–orbit coupling rest on a further run, with no atom moved and the spins started along c. All the others leave it out. A small change in Ce's spin doesn't show that the coupling matters little.", "r²SCAN leaves the 4f electron of trivalent Ce at the Fermi level, which can make an insulator a metal. A partly filled 4f shell has several states in r²SCAN, and a calculation can end in one that is up to 0.1 eV per atom above the lowest.", "A partly filled 5f shell has several states in r²SCAN, and a calculation can end in one that is up to 0.1 eV per atom above the lowest, with another gap and another ranking of the magnetic orders.", "The moments on uranium are the spins alone, without the orbital moment, which opposes the spin and is usually as large or larger. The real moments on uranium, and their order, may be quite different, or they may vanish.", "r²SCAN puts the filled 5f levels of uranium too high and the empty ones too low, so the real gap may be much wider than r²SCAN's.", "The moment on Ce is the spin alone, without the orbital moment, which opposes the spin and is usually larger."], "caution": "Some of these results are doubtful; see the notes after them.", "values": {"magnetic_order": "ferromagnetic", "kind_of_order_is_decided_in_this_method": false, "net_moment_μB_per_formula_unit": 4.0, "magnetisation_T": 0.24, "site_moments_μB": {"Ce": 1.05, "U": 2.55}, "with_spin_orbit": {"sizes_of_spin_moments_μB": {"Ce": 1.04, "U": 2.4}, "net_spin_moment_μB_per_formula_unit": 3.88}, "without_it_on_the_same_k_points": {"sizes_of_spin_moments_μB": {"Ce": 1.05, "U": 2.55}, "net_spin_moment_μB_per_formula_unit": 4.0}, "list_of_orders_from_another_structure_or_filling": [{"order": "spins opposed in all of the U–U pairs at 4.13 Å, none at 7.07 Å, all at 7.13 Å and half of the Ce–U pairs at 4.12 Å", "energy_meV_per_magnetic_atom": -30}, {"order": "spins opposed in all of the U–U pairs at 4.13 Å, all at 7.07 Å, all at 7.13 Å and half of the Ce–U pairs at 4.12 Å", "energy_meV_per_magnetic_atom": -30}, {"order": "spins opposed in all of the U–U pairs at 4.13 Å, all at 7.07 Å, none at 7.13 Å and half of the Ce–U pairs at 4.12 Å", "energy_meV_per_magnetic_atom": -23}, {"order": "parallel spins", "energy_meV_per_magnetic_atom": 0}, {"order": "Ce opposed to U (spins opposed in none of the U–U pairs at 4.13 Å, none at 7.07 Å, none at 7.13 Å and all of the Ce–U pairs at 4.12 Å)", "energy_meV_per_magnetic_atom": 75}]}, "structure": {"cell": {"a": 7.157, "b": 4.127, "c": 7.05, "beta": 109.7}, "sites": [["Na", "1a", 0, 0, 0], ["Na", "1e", 0.5, 0.5, 0], ["Ce", "1f", 0, 0.5, 0.5], ["U", "1g", 0.5, 0, 0.5], ["S", "2m", 0.2496, 0, 0.7355], ["S", "2n", 0.2593, 0.5, 0.2661]], "relaxed_in": "r²SCAN", "starting_structure": "a calculated one from the Alexandria database"}, "ground_state": {"method": "r²SCAN", "program": "dft", "energy_above_hull_meV_per_atom": 0}, "notes_on_the_results": {"notes": ["By their coarse meshes of k-points, the list's energies can be several meV off.", "The magnetic order is undecided, since an order that lay near or below parallel spins in rougher runs has no final run on this structure. The values are for the lowest that has one.", "This is the lowest state found from 11 collinear starts. The list's distances and energies, per Ce or U atom, are from rougher runs with fewer k-points, on the structure to which parallel spins first relaxed. With the two compared states relaxed and with the full k-points, the best other state, with Ce opposed to U, lies 15.4 meV per Ce or U atom higher. The list leaves out further states, from −23 up.", "Parallel spins gain 48 meV per Ce or U atom in another structure, to which an opposed order led. Much of that gain may come from another filling of the f orbitals, and not from the atoms' moves.", "Another order, which lay 23 meV per Ce or U atom below parallel spins in the rougher runs, has no final run on this state's structure. So their lead may be smaller.", "The list is from before parallel spins gained 48 meV per Ce or U atom, so its differences hold much of that gain, and aren't couplings of the spins."]}}